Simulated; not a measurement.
{"formula": "Y2Mn2C3", "space_group": "C2/m", "property": "optical response and colour of a metal", "method": {"name": "r²SCAN", "program": "dft", "known_error": "In our tests on 21 metals, its reflectance near 633 nm missed the measured one by 4 percentage points in the median, but by 19 to 28 in copper, TiN and AuAl₂, and in an earlier test by 38 in VN."}, "notes": ["The spectrum is that of independent particles, without local fields or spin–orbit coupling. The free electrons' damping isn't calculated, but taken as 0.1 eV. The transitions between bands are smeared by 0.1 eV, and their lifetimes, which would smooth peaks and dips, are left out.", "A reflectance is a flat surface's at normal incidence, and the colour is that of its mirror reflection in daylight. They and ε are means over polarisations. The film is free-standing and has that mean ε, and the sunlight is AM1.5G. The sphere is far smaller than the wavelength, and a value for a range is a mean over photon energy. The dip is the lowest clear local minimum from 390 to 750 nm, and its place is only rough.", "These are the figures of the magnetic order that is given, and can change much with that order. The plasma energy and colour can be far off if the moments are false.", "The lowest plasmon is taken as the first energy at which ε₁ rises through zero with an ε₂ under 2, or under 5 if that zero is sharp. The strongest peak of energy loss can lie far higher. Over 8 eV ε₁ often grazes zero, so the plasmon can be many eV wide, and another zero could have counted. Its energy hasn't been tested against measurement.", "The remaining notes are on the crystal's structure and ground state.", "r²SCAN can give a metal moments that are too large, or that the real one lacks, and can choose the wrong order."], "values": {"unscreened_plasma_energy_of_free_electrons_eV": 2.88, "least_unscreened_plasma_energy_over_polarisations_eV": 1.7, "polarisation_of_plasmon_and_onset": "in the direction in which the crystal conducts best", "lowest_plasmon_eV": 17.23, "interband_onset_eV": null, "reflectance_percent": {"450 nm": 42, "550 nm": 41, "633 nm": 48, "650 nm": 48}, "permittivity_at_633_nm": {"ε1": 3.7, "ε2": 18}, "dip_in_reflectance": {"wavelength_nm": 530, "reflectance_percent": 40}, "interband_ε2": {"0.5 eV": 28, "0.75 eV": 38, "1 eV": 21, "1.25 eV": 17, "1.5 eV": 18, "2 eV": 17, "3 eV": 12, "5 eV": 9.1}, "colour_CIELAB": {"L*": 72, "a*": 4, "b*": 2, "C*": 5}, "sunlight_absorbed_by_an_opaque_piece_percent": 51, "daylight_through_a_10_nm_film_percent": 31, "width_of_hyperbolic_range_eV": 0.0, "absorption_of_a_small_sphere_in_water_um2_per_um3": {"400 to 700 nm": 15, "700 to 1350 nm": 6.0}, "mean_interband_ε2_from_800_to_2500_nm": 25}, "structure": {"cell": {"a": 10.329, "b": 3.363, "c": 6.19, "beta": 123.27}, "sites": [["Y", "4i", 0.4265, 0, 0.6664], ["Mn", "4i", 0.1995, 0, 0.0826], ["C", "2a", 0, 0, 0], ["C", "4i", 0.1922, 0, 0.7433]], "relaxed_in": "r²SCAN", "starting_structure": "a calculated one from the Open Quantum Materials Database"}, "ground_state": {"method": "r²SCAN", "program": "dft", "energy_above_hull_meV_per_atom": 59, "magnetic_order": "antiferromagnetic"}, "notes_on_the_results": {"notes": ["The free electrons' plasma energy is 2.88 eV (4.2 along b, 2.0 at 56° from c and 1.7 at 22° from a). The plasmon is given for light polarised in the direction in which the crystal conducts best. That polarisation's ε₁ first rises through zero at 1.27 eV, but with an ε₂ of 15 that is too damped to count as a plasmon. The lowest zero that is sharp, or has little loss, is the plasmon at 17.23 eV.", "Up to 8 eV, the mean ε₂ of the transitions between bands has a local peak of 38 at 0.7 eV. For light polarised in the direction in which the crystal conducts best, the ε₂ of the transitions between bands is already over 1 at 0.3 eV, the lowest energy that is looked at, so no onset is given. A clear window, in which it stays under 1 just above the plasmon, is looked for only where the plasmon lies under 5 eV.", "At 633 nm, by axis, ε is 2.4 + 14i along b, 3.1 + 25i at 12° from a and 5.6 + 15i at 45° from c. Depending on the polarisation, the reflectance runs from 43 to 56%, a contrast of 14 points by the unrounded values.", "The absorption of a small sphere of it in water has no strong, clear peak between 0.5 and 5 eV, but rises to 48 μm² per μm³ by 5 eV. The sphere's plasmon needs ε₁ near −3.5 and a small ε₂.", "From 5.02 eV to 6.94 eV, ε₁ is negative for one polarisation and positive for another, and that is the widest of several such stretches. But to count as hyperbolic it has to be larger in size than ε₂ in both, and no such range is 0.05 eV wide. Within that stretch it comes nearest at 5.92 eV, where ε is −1.7 + 8.4i at 8° from a and 2.5 + 7.5i nearly perpendicular to the ab plane.", "The remaining notes are on the crystal's structure and ground state.", "Another structure of this formula, one built by analogy with a form of Y₂Cr₂C₃, in space group C2/m too but with its atoms arranged differently, lies 31 meV per atom below the crystal."]}, "run_times": {"this_property": ["r²SCAN single point with independent-particle optics (7 atoms, 1,080 k-points, 82 bands, k·p interpolation between the k-points, spin-polarised): 90 s on 16 vCPUs (AMD EPYC)."]}}